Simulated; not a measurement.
{"formula": "MnV2SbO8", "space_group": "Cmmm", "property": "effective masses", "method": {"name": "r²SCAN+U without spin–orbit coupling or phonons, as the bare bands' conductivity masses, averaged over each edge's carriers at 300 K", "program": "The DFT code and BoltzTraP2 26.3.1", "known_error": "We have no test on magnets, whose masses depend strongly on the functional and the U."}, "notes": ["A carrier's mass is the harmonic mean over directions.", "The distance to the next band is the least at one k-point, among the states within 0.1 eV of the edge.", "A density-of-states mass is that of one band with both spins which would hold as many carriers.", "The moments are held in their order, which a real crystal may have lost at 300 K. Another order, even of nearly the same energy, can halve or double a heavy mass.", "Values are capped at 50 mₑ. A heavier mass is only rough, and the interpolation's noise can make it far too light.", "These masses can depend strongly on the U, and with the same U two codes differed by a quarter in one of our tests. Real carriers in such a crystal may hop as small polarons, which are left out.", "Coordinates of k are in the reciprocal axes of the conventional cell.", "The remaining notes are on the crystal's structure and ground state.", "In our tests on oxides, the gap in r²SCAN with a U missed measured ones by 0.5 eV on average, and was about as often too wide as too narrow.", "r²SCAN+U can choose the wrong magnetic order, or give one to a crystal that really has none."], "caution": "Some of these results are doubtful; see the notes after them.", "structure": {"cell": {"a": 6.335, "b": 6.369, "c": 6.142}, "sites": [["Mn", "2a", 0, 0, 0], ["V", "4l", 0, 0.5, 0.2427], ["Sb", "2d", 0, 0, 0.5], ["O", "4g", 0.3055, 0, 0], ["O", "4h", 0.3073, 0, 0.5], ["O", "8n", 0, 0.205, 0.2558]], "relaxed_in": "r²SCAN+U (U = 1.7 eV on Mn and 1 eV on V)", "starting_structure": "a calculated one from the Alexandria database"}, "values": {"electron_mass_mₑ": 1.2, "electron_masses_by_direction_mₑ": {"along b": 0.81, "along c": 0.99, "along a": 3.0}, "electron_density_of_states_mass_mₑ": 0.8, "effective_density_of_conduction_states_at_300_K_per_cm3": 1.8e+19, "conduction_bottom_at": "Γ", "distance_to_the_next_conduction_band_of_its_spin_eV": 0.72, "distance_to_the_conduction_bottom_of_the_other_spin_eV": 1.31, "hole_mass_mₑ": 0.59, "hole_masses_by_direction_mₑ": {"along b": 0.28, "along c": 0.69, "along a": "over 50"}, "hole_density_of_states_mass_mₑ": 1.8, "effective_density_of_valence_states_at_300_K_per_cm3": 6e+19, "valence_top_at": "zone-boundary point k = (0.5, 0.5, 0)", "distance_to_the_next_valence_band_of_its_spin_eV": 0.57, "distance_to_the_valence_top_of_the_other_spin_eV": 1.07}, "ground_state": {"method": "r²SCAN+U", "program": "dft", "energy_above_hull_meV_per_atom": 22, "magnetic_order": "ferromagnetic"}, "notes_on_the_results": {"notes": ["Holes, whose edge lies at the zone-boundary point k = (0.5, 0.5, 0): 0.28 mₑ along b, 0.69 along c and 140 along a, with a harmonic mean of 0.59. Their density-of-states mass, that of one band with both spins which would hold as many carriers as all their valleys do, is 1.79 mₑ. At the edge's own wavevector, the next band of its spin lies 0.76 eV lower. Among the states within 0.1 eV of the edge, that vertical distance falls to about 0.57 eV. The other spin's edge lies about 1.07 eV lower.", "The gap of these bands, 0.48 eV, is well under HSE06's, 1.87, but HSE06 can overstate the gaps of such compounds, so either may be the nearer.", "The real crystal may be a metal, without these band edges.", "The remaining notes are on the crystal's structure and ground state.", "The gap depends on the magnetic order: on the k-points of the final runs in r²SCAN+U, an order with opposed spins at +6.7 meV per Mn or V atom has a gap about 0.5 eV wider than the given order's."]}, "run_times": {"this_property": ["r²SCAN+U single point with band energies, 6 runs (12 atoms, 288 k-points, spin-polarised): from 8 s (bands at 80 k-points) to 21 s (bands at 320 k-points) on 16 vCPUs (AMD EPYC), summing to 93 s.", "r²SCAN+U single point with band energies (12 atoms, 288 k-points, bands at 1 k-point, spin-polarised): 19 s on 4 vCPUs (AMD EPYC).", "BoltzTraP2, band interpolation and Boltzmann transport (12 atoms, 5 bands, 773 irreducible k-points): 48 s on 4 vCPUs (AMD EPYC).", "Together these used 29 vCPU-minutes."]}}